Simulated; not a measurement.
{"formula": "CaLa2Ni3Pt6", "space_group": "R-3m", "property": "orbital make-up of the electronic states", "method": {"name": "r²SCAN, with Löwdin's projections of the states", "program": "our DFT code", "known_error": "In our tests on 61 crystals, our DFT code and VASP agreed within 0.05 eV on a centre and 1 point on a share nine times in ten, but another choice of orbitals often changes a share by 10 to 60% of itself, and typically moves a centre by 0.1 eV, or by 0.3 for an early metal's d and 0.7 for a metal's p."}, "notes": ["Our DFT code projects the states on free atoms' orbitals, made orthogonal by Löwdin's method, and our own script averages over energy, so counts and shares are approximate.", "A shell's centre is the mean energy of the middle 80% of its filled states, over all its element's atoms, and its marks are the means around their 10% and 90% points. Its count includes its share of the bonds, so a formally empty shell has one too.", "Energies are from the Fermi level, and states are counted down to −12 eV, or −17 for La 5d. A shell may have gaps between its marks, so its centre is a mean and needn't be a level. Weight in a distant band can pull a mark far out, and the centre too.", "Densities of states are of both spins, and are converged to about 5%, except beside narrow peaks and in dips. Those at the Fermi level are averaged over about 0.1 eV, so beside a steep edge they take in its tail.", "The rest of the states lies in shells that aren't named, such as most elements' outer s, or in no orbital, as between the atoms. Most metals' empty p shells aren't projected on, so their neighbours' counts and shares take in part of that weight.", "The empty d shell of Ca is projected on for the shares, and not for the counts.", "The d shells of Ca and La are wide enough to take in part of the neighbours' states, so their weight in the filled states and at the Fermi level can be too high.", "The f shell of La is empty in the free atom, so its count is mixed in from other states, and its weight in the filled states and at the Fermi level depends much on the projection.", "These states are calculated without spin–orbit coupling, which would split Pt 5d.", "The remaining notes are on the crystal's structure and ground state.", "r²SCAN can give a metal moments that are too large, or that the real one lacks, and can choose the wrong order."], "values": {"filled_shells": {"La 5d": {"electrons_per_atom": 2.3, "centre_eV": -3.24, "lower_mark_eV": -5.8, "upper_mark_eV": -0.8}, "La 4f": {"electrons_per_atom": 0.2, "centre_eV": -2.41, "lower_mark_eV": -4.7, "upper_mark_eV": -0.5}, "Ni 3d": {"electrons_per_atom": 8.9, "centre_eV": -1.55, "lower_mark_eV": -3.8, "upper_mark_eV": -0.6}, "Pt 5d": {"electrons_per_atom": 9.0, "centre_eV": -3.61, "lower_mark_eV": -5.5, "upper_mark_eV": -1.4}}, "states_at_the_fermi_level_per_eV_per_atom": 0.5, "mean_states_per_eV_per_atom_in_ranges_from_the_fermi_level": {"−1.5 to 0 eV": 1.31, "−0.3 to 0 eV": 0.63, "0 to 0.3 eV": 0.6, "0 to 1.5 eV": 0.57}, "shares_at_the_fermi_level_percent": {"Ni 3d": 31, "Pt 5d": 30, "La 5d": 12, "Ca 3d": 3, "La 4f": 2, "the rest": 23}, "states_at_the_fermi_level_per_eV_per_atom_of_its_element": {"Ca 3d": 0.15, "La 5d": 0.36, "La 4f": 0.046, "Ni 3d": 0.63, "Pt 5d": 0.3}}, "structure": {"cell": {"a": 5.44, "c": 25.032}, "sites": [["Ca", "3a", 0, 0, 0], ["La", "6c", 0, 0, 0.1389], ["Ni", "3b", 0, 0, 0.5], ["Ni", "6c", 0, 0, 0.3326], ["Pt", "18h", 0.1668, 0.8332, 0.2527]], "relaxed_in": "r²SCAN", "starting_structure": "a calculated one from the Open Quantum Materials Database"}, "ground_state": {"method": "r²SCAN", "program": "our DFT code", "energy_above_hull_meV_per_atom": 76, "magnetic_order": "ferromagnetic"}, "notes_on_the_results": {"notes": ["Within 1.5 eV of the Fermi level the density of states, per eV and atom and averaged over about 0.1 eV, is highest (2.07) at −1.25 eV. Within 1.5 eV of the Fermi level it is lowest (0.35) at +0.65 eV."]}, "run_times": {"this_property": ["Our DFT code, r²SCAN single point with density of states, 2 runs (12 atoms, 8×8×8 k-mesh, 14×14×14 k-mesh for the density of states, spin-polarised): 2.3 to 3.8 min each on 16 vCPUs (Intel Xeon).", "Of these, the runs added for the analysis of the shells (methods run: r²SCAN) used 37 vCPU-minutes.", "Of these, the runs added for the analysis of the Fermi level (methods run: r²SCAN) used 60 vCPU-minutes.", "A calculation may also rest on runs that weren't added for it."]}}